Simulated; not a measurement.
{"title": "Diffusion of La through TaSi₂, by Si vacancies", "series": ["Guests in TaSi₂, on the Si site", "La in silicides, on a non-metal's site"], "method": "Plane-wave PAW DFT in our DFT code, in a neutral periodic cell of the ideal crystal, of fixed size, at 0 K, with no zero-point energy or spin–orbit coupling. The learned potential PET-OMat-S 1.0 proposed starting structures, and gives none of the values. r²SCAN relaxed them with quicker settings: a 2×2×2 k-mesh, a smearing of 0.2 eV, coarser grids, larger cores for a host's late metals, and plane waves that fade out around 390 eV. r²SCAN's energies are single points at those structures, on a 5×5×5 mesh (interpolated from a coarser one) with that cutoff at 390 eV and a search for lower electronic and magnetic states, and are extrapolated from a smearing of 0.1 eV to none. PBEsol, RPBE and optB86b-vdW gave single points on the coarse mesh, with spin only where r²SCAN has moments and with those structures stretched to each one's own lattice, and take r²SCAN's correction for the mesh. Tantalum has 13 valence electrons.", "search": "The potential found 20 forms and tried 72 paths between them. r²SCAN then made 18 relaxations, screened the saddles that could matter by single points, and made 14 climbing-image elastic bands, from bent starts. No saddle's vibrations were calculated. The search allows one vacancy, within 5.5 Å of the guest, and at most one host atom on a wrong site, so it leaves out clusters of vacancies. This is diffusion through the perfect lattice, while in a real film grain boundaries are often much faster.", "definitions": "The migration barrier is the highest saddle of the lowest path found on which the guest can travel without end, over the defect's lowest form. The pair has to travel as a whole, so the vacancy must also get round the guest, or leave it and come back. A binding energy is positive where the two attract. The activation energies are the highest saddle over the lone guest on its site, with and without the cost of making the vacancy, and hold at low temperature while few guests are paired. But where a vacancy costs less than the binding energy, most guests on these sites are paired in equilibrium, so the one with equilibrium vacancies counts from the pair, and equals the migration barrier. Clusters aren't allowed for. A guest that prefers another sort of site has to pay that difference too. A removed host atom goes to a reservoir at either of two limits. Each is where the host meets that pure element (body-centred cubic Ta; diamond-cubic Si) or, if that comes first, where the other element's vacancies cost nothing. Each method has its own limits, which are named as in r²SCAN. These are outer bounds, which ignore antisites, the host's other compounds and any that the guest would form. A relaxation volume is by how much the defect would swell the crystal at a fixed shape (which the bulk modulus also assumes), and directions are on the conventional cell's three axes.", "known_errors": "Against measurements, the main method's activation energies with equilibrium vacancies, taken at a pure element's chemical potential or midway between the two and not at these records' narrower limits, were 51% off on average (2.25 eV, and at worst 101% too high, for Mo in MoSi₂) for 10 cases in TiC, ZrC, NbC, NiAl, MoSi₂, TiSi₂, CoSi₂ and TiN, and 9 were too high. That misses our mark for the values. The other functionals erred alike. The cell's size and the search's limits explain a part. The rest, which wasn't tested, is probably that real samples are off stoichiometry, and diffuse by clusters of defects or along boundaries. So diffusion in a real film may be many decades faster. The barrier wasn't checked apart from the other terms. In tests, a final mesh 1.6 times as dense moved 9 barriers by 0.01 eV on average (0.4% of their size, and 0.03 eV at most), and 21 vacancies' formation energies by 0.03 eV on average (1.4% of their size, and 0.13 eV at most). Cells of twice the size moved 14 barriers by 0.09 eV on average (3.0% of their size, and 0.39 eV at most), and 12 vacancies' formation energies by 0.07 eV on average (2.3% of their size, and 0.29 eV at most). VASP in our DFT code's place moved 7 barriers by 0.01 eV on average (0.3% of their size, and 0.02 eV at most), and 4 vacancies' formation energies by 0.01 eV on average (0.3% of their size, and 0.02 eV at most). The search can miss a lower path or form. Of 53 routes that a test searched again, twice as hard and with other potentials, 4 ended with a saddle or a resting form over 0.1 eV lower, and 2 with one that much higher, by up to 23% of the barrier. Binding energies are less sure in proportion. The denser mesh moved 7 of them by 0.03 eV on average (9% of their size, and 0.06 eV at most), and the larger cells moved 10 by 0.04 eV (10%, and 0.14 eV at most).", "host": {"name": "TaSi₂", "structure": "CrSi₂ type", "space_group": "P6_222 (180)", "r²SCAN lattice constants, Å": [4.777, 4.777, 6.556], "r²SCAN bulk modulus, GPa": 196, "supercell": "162 sites, at least 13.11 Å from their images", "formation energy, eV per atom": {"r²SCAN": -0.46, "PBEsol": -0.58, "RPBE": -0.44, "optB86b-vdW": -0.45}, "r²SCAN mean Bader charges, e": {"Ta": 0.94, "Si": -0.47}, "r²SCAN chemical potentials, in eV from the pure elements'": {"Ta-rich": {"Ta": 0.0, "Si": -0.69}, "Si-rich": {"Ta": -1.38, "Si": 0.0}}}, "values": {"migration barrier, eV": {"r²SCAN": 2.98, "PBEsol": 2.93, "RPBE": 2.86, "optB86b-vdW": 2.86}, "vacancy's formation energy, eV": {"against pure Si": {"r²SCAN": 1.99, "PBEsol": 2.31, "RPBE": 1.81, "optB86b-vdW": 1.97}, "Ta-rich": {"r²SCAN": 1.3, "PBEsol": 1.44, "RPBE": 1.15, "optB86b-vdW": 1.29}, "Si-rich": {"r²SCAN": 1.99, "PBEsol": 2.31, "RPBE": 1.81, "optB86b-vdW": 1.97}}, "activation energy with equilibrium vacancies, eV": {"Ta-rich": {"r²SCAN": 2.98, "PBEsol": 2.93, "RPBE": 2.86, "optB86b-vdW": 2.86}, "Si-rich": {"r²SCAN": 2.98, "PBEsol": 2.93, "RPBE": 2.86, "optB86b-vdW": 2.86}}, "binding energy of the lowest pair, eV": {"r²SCAN": 3.07, "PBEsol": 2.9, "RPBE": 2.81, "optB86b-vdW": 2.81}, "activation energy at a fixed concentration of vacancies, eV": {"r²SCAN": -0.09, "PBEsol": 0.03, "RPBE": 0.05, "optB86b-vdW": 0.05}, "r²SCAN binding energy of a pair 4.78 Å apart, partly with the quicker settings, eV": 0.01, "the path's highest hop that moves the guest": {"in which": "an atom of Si moves 3.11 Å", "its top over the lowest pair, eV": {"r²SCAN": 2.98, "PBEsol": 2.87, "RPBE": 2.85, "optB86b-vdW": 2.82}}, "directions": "That barrier is for travel along [0 0 1] or any equivalent. A vacancy that goes further than 5.5 Å from the guest wasn't tried, and might open more directions at that barrier.", "migration barrier in all three dimensions (an upper bound), eV": {"r²SCAN": 3.5, "PBEsol": 3.41, "RPBE": 3.33, "optB86b-vdW": 3.3}, "agreement": "r²SCAN, PBEsol, RPBE and optB86b-vdW put the migration barrier from 2.86 to 2.98 eV, a spread of 4% of r²SCAN's value."}, "rates": {"about": "Each is log₁₀ of a rate in s⁻¹, as ν exp(−E/kT) with that functional's energy. ν is 7.3 THz, the frequency in a sine-shaped well of the limiting hop's r²SCAN height, length and mass. That leaves out the entropy and the number of equivalent hops, which can add two or more decades, and an error of 0.1 eV is 0.75 decades at 400 °C.", "one pair's passages over the highest saddle": {"100 °C": {"r²SCAN": -27.3, "PBEsol": -26.7, "RPBE": -25.8, "optB86b-vdW": -25.8}, "400 °C": {"r²SCAN": -9.4, "PBEsol": -9.1, "RPBE": -8.6, "optB86b-vdW": -8.6}, "800 °C": {"r²SCAN": -1.1, "PBEsol": -0.9, "RPBE": -0.6, "optB86b-vdW": -0.6}}}, "the lowest form, in r²SCAN": {"form": "The guest lies off the sites, 1.28 Å from the nearest. Empty sites: Si (1.3 Å from the guest), Si (1.3 Å from the guest).", "guest's nearest atoms' distances, Å": {"Ta": [2.64, 2.64, 3.39, 3.39, 3.41, 3.41], "Si": [2.83, 2.83, 2.84, 2.85]}, "guest's Bader charge, e": 0.83, "guest's Bader volume, Å³": 19.2, "guest's moment, μB": 0.0, "relaxation volume, Å³": 14.7, "atoms around the guest (x y z from it, Å)": "Ta -2.04 1.11 -1.26; Ta 1.98 -1.21 1.26; Si -1.88 -1.77 -1.15; Si -0.59 -2.51 1.15; Si 0.69 2.51 -1.16; Si 1.83 1.85 1.16; Ta -3.03 -1.07 1.07; Ta 0.59 -3.16 -1.07; Ta 3.05 1.08 -1.05; Ta -0.59 3.18 1.06"}, "the highest saddle, in r²SCAN": {"on a hop in which": "an atom of Si moves 3.11 Å", "that atom's nearest atoms' distances, Å": {"Si": [2.26, 2.53], "Ta": [2.52, 2.57, 2.68], "La": [2.76]}, "guest's nearest atoms' distances, Å": {"Si": [2.76, 2.79, 2.84, 2.9, 3.0, 3.12, 3.26, 3.44], "Ta": [2.76, 2.79, 2.84, 2.84, 3.1]}, "guest's Bader charge, e": 0.65, "guest's Bader volume, Å³": 18.4, "guest's moment, μB": 0.0, "relaxation volume, Å³": 18.1, "atoms around the guest (x y z from it, Å)": "Si -0.41 -0.92 -2.56; Ta 0.11 -2.75 0.11; Ta 0.12 1.68 -2.23; Si -2.51 -1.21 0.03; Ta 1.38 -0.59 2.41; Si -1.17 0.87 2.44; Ta -2.34 1.60 0.20; Si 2.64 -1.18 0.15; Si 0.21 2.99 0.07; Ta 2.64 1.61 0.10; Si -1.06 -1.86 2.27; Si 2.52 0.13 -2.07; Si 1.31 2.23 2.27"}, "path": {"about": "Energies here are r²SCAN's with the quicker settings, over form A, which is the lowest with the final ones. These hops can be repeated without end, and each round advances the guest by 2.19 Å along [0 0 1] on average.", "forms": {"A": {"energy, eV": 0.0, "form": "The guest lies off the sites, 1.28 Å from the nearest. Empty sites: Si (1.3 Å from the guest), Si (1.3 Å from the guest)."}, "B": {"energy, eV": 2.56, "form": "The guest is on a site of Si, 0.32 Å from its centre. Empty site: Si (2.9 Å from the guest)."}, "C": {"energy, eV": 1.38, "form": "The guest lies off the sites, 1.31 Å from the nearest. Empty sites: Si (1.3 Å from the guest), Si (1.3 Å from the guest)."}}, "hops": [{"from": "A", "to": "B", "in which": "an atom of Si moves 3.11 Å", "top, eV": 3.0}, {"from": "B", "to": "C", "in which": "an atom of Si moves 2.7 Å and the guest moves 1.26 Å", "top, eV": 2.92}, {"from": "C", "to": "B", "in which": "an atom of Si moves 2.7 Å and the guest moves 1.26 Å", "top, eV": 2.92}, {"from": "B", "to": "A", "in which": "an atom of Si moves 3.11 Å", "top, eV": 3.0}]}, "run_times": ["r²SCAN relaxation of the perfect supercell, in our DFT code (162 atoms): 145 s on 16 vCPUs (AMD EPYC).", "r²SCAN single points at the full cutoff, on the fine mesh with a search for lower electronic states, and on the coarse mesh, in our DFT code, 2 runs (161 to 162 atoms): 490 to 557 s each on 32 vCPUs (AMD EPYC).", "single points in PBEsol, RPBE, optB86b-vdW, in our DFT code, 2 runs (161 to 162 atoms): 177 to 196 s each on 8 vCPUs (AMD EPYC).", "relaxations of a reference crystal or molecule in each functional, in our DFT code, 8 runs (1 to 9 atoms): 5 to 43 s each on 8 vCPUs (AMD EPYC).", "a search for forms and paths with the learned potential PET-OMat-S 1.0, which only proposes structures (161 atoms): 691 s on 8 vCPUs (AMD EPYC).", "a stretch of the search for the lowest path, which is many r²SCAN relaxations and elastic bands, in our DFT code (161 atoms): 398 s on one H100.", "r²SCAN single points at the full cutoff, on the fine mesh with a search for lower electronic states, and on the coarse mesh, in our DFT code, 6 runs (161 to 162 atoms): 33 to 56 s each on one H100.", "single points in PBEsol, RPBE, optB86b-vdW, in our DFT code, 2 runs (161 to 162 atoms): 12 to 38 s each on one H100.", "a search for single sites' forms with the learned potential PET-OMat-S 1.0, which only proposes structures, 2 runs (161 to 162 atoms): 71 to 224 s each on 4 vCPUs (Intel Xeon).", "r²SCAN relaxations of one site, in our DFT code, 2 runs (161 to 162 atoms): 174 to 358 s each on 8 vCPUs (AMD EPYC)."]}